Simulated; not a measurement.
{"series": "Core levels after a step on α-cristobalite SiO₂(101) with 4.9 single silanols per nm²: first InMe₃ binds at O–H and loses Me as CH₄; then H₂O replaces the grafted group's Me with OH, releasing CH₄ (twice); and in this step HfL₄ binds at the grafted group's O–H and loses L as HL", "what_changes": "the ligand L", "about": "These values are gathered from the members' own records, and the series may have further members that aren't given here. A pair of members is compared in the methods that have both. The methods disagree on it if two put it in opposite orders, each by more than any stated margin, and it's otherwise too close to tell if one is within that margin. Signs are counted likewise. A percentage is null where the mean size is within the margin. Agreement between methods doesn't show that they're right.", "quantities": [{"quantity": "Hf 4f7/2 binding energy from the clean face's vacuum level, in eV", "methods_and_checks": ["Plane-wave PAW DFT in VASP 6.6.1, as the difference of total energies with and without a core hole, corrected on a surface for the hole's periodic images. Each functional takes the same structure, which r²SCAN+rVV10 in our DFT code relaxed, mostly from a learned potential's proposal. Each element's binding energies are tied to one measured line, so the functionals' agreement on their size shows little, and it's their changes between members that test them. The runs have a frozen core, and on our test molecules r²SCAN's 2p shifts of Al, Si, P and S were on average 6 to 7% larger than all-electron PySCF's, by up to 0.6 eV, and some metals' were off by as large a share or more. A small shift whose initial- and final-state parts nearly cancel can be off by a larger one. A member with unlike atoms of an element gives the sort that its note names. Unless the quantity names an element, that atom can be of another element from one member to the next, as the one that binds comes first. Outside metals each face has its own zero, its vacuum level, so a change of binding energy between faces includes that of their potentials, and spectra wouldn't show it as it stands. Members can differ in their site and coverage, and their own records have the known errors."], "members": [{"member": "Cl", "note": "4f7/2 of Hf in Cl3H2HfInO2, bonded to O and 3 Cl, and to 2 O of the surface; its sort is unchecked against measurements", "r²SCAN": 23.49, "HSE06": 23.54, "PBEsol": 23.02}, {"member": "NMe₂", "note": "4f7/2 of Hf in C6H20HfInN3O2, bonded to 3 N and O, and to 2 O of the surface; its sort is unchecked against measurements", "r²SCAN": 21.44, "HSE06": 21.46, "PBEsol": 21.1}], "agreement": {"margin": 0.1, "all methods": {"on_each_member's_sign": {"agree": 2, "disagree": 0}, "on_each_pair's_order": {"agree": 1, "disagree": 0}}, "HSE06 against r²SCAN": {"on_each_member's_sign": {"agree": 2, "disagree": 0}, "on_each_pair's_order": {"agree": 1, "disagree": 0}, "mean_difference": 0.035, "mean_absolute_difference_as_percent_of_the_mean_size": 0.2, "mean_absolute_difference_in_changes_between_members_as_percent_of_their_mean_size": 1.5}, "PBEsol against r²SCAN": {"on_each_member's_sign": {"agree": 2, "disagree": 0}, "on_each_pair's_order": {"agree": 1, "disagree": 0}, "mean_difference": -0.405, "mean_absolute_difference_as_percent_of_the_mean_size": 1.8, "mean_absolute_difference_in_changes_between_members_as_percent_of_their_mean_size": 6.3}}}, {"quantity": "In 3d5/2 binding energy from the clean face's vacuum level, in eV", "methods_and_checks": ["Plane-wave PAW DFT in VASP 6.6.1, as the difference of total energies with and without a core hole, corrected on a surface for the hole's periodic images. Each functional takes the same structure, which r²SCAN+rVV10 in our DFT code relaxed, mostly from a learned potential's proposal. Each element's binding energies are tied to one measured line, so the functionals' agreement on their size shows little, and it's their changes between members that test them. The runs have a frozen core, and on our test molecules r²SCAN's 2p shifts of Al, Si, P and S were on average 6 to 7% larger than all-electron PySCF's, by up to 0.6 eV, and some metals' were off by as large a share or more. A small shift whose initial- and final-state parts nearly cancel can be off by a larger one. A member with unlike atoms of an element gives the sort that its note names. Unless the quantity names an element, that atom can be of another element from one member to the next, as the one that binds comes first. Outside metals each face has its own zero, its vacuum level, so a change of binding energy between faces includes that of their potentials, and spectra wouldn't show it as it stands. Members can differ in their site and coverage, and their own records have the known errors."], "members": [{"member": "Cl", "note": "3d5/2 of In in Cl3H2HfInO2, bonded to 2 O and Cl, and to 2 O of the surface; its sort is unchecked against measurements", "r²SCAN": 451.28, "HSE06": 451.37, "PBEsol": 451.12}, {"member": "NMe₂", "note": "3d5/2 of In in C6H20HfInN3O2, bonded to 2 O and N, and to 2 O of the surface; its sort is unchecked against measurements", "r²SCAN": 450.34, "HSE06": 450.45, "PBEsol": 450.21}], "agreement": {"margin": 0.1, "all methods": {"on_each_member's_sign": {"agree": 2, "disagree": 0}, "on_each_pair's_order": {"agree": 1, "disagree": 0}}, "HSE06 against r²SCAN": {"on_each_member's_sign": {"agree": 2, "disagree": 0}, "on_each_pair's_order": {"agree": 1, "disagree": 0}, "mean_difference": 0.1, "mean_absolute_difference_as_percent_of_the_mean_size": 0.0, "mean_absolute_difference_in_changes_between_members_as_percent_of_their_mean_size": 2.1}, "PBEsol against r²SCAN": {"on_each_member's_sign": {"agree": 2, "disagree": 0}, "on_each_pair's_order": {"agree": 1, "disagree": 0}, "mean_difference": -0.145, "mean_absolute_difference_as_percent_of_the_mean_size": 0.0, "mean_absolute_difference_in_changes_between_members_as_percent_of_their_mean_size": 3.2}}}, {"quantity": "O 1s binding energy from the clean face's vacuum level, in eV", "methods_and_checks": ["Plane-wave PAW DFT in VASP 6.6.1, as the difference of total energies with and without a core hole, corrected on a surface for the hole's periodic images. Each functional takes the same structure, which r²SCAN+rVV10 in our DFT code relaxed, mostly from a learned potential's proposal. Each element's binding energies are tied to one measured line, so the functionals' agreement on their size shows little, and it's their changes between members that test them. The runs have a frozen core, and on our test molecules r²SCAN's 2p shifts of Al, Si, P and S were on average 6 to 7% larger than all-electron PySCF's, by up to 0.6 eV, and some metals' were off by as large a share or more. A small shift whose initial- and final-state parts nearly cancel can be off by a larger one. A member with unlike atoms of an element gives the sort that its note names. Unless the quantity names an element, that atom can be of another element from one member to the next, as the one that binds comes first. Outside metals each face has its own zero, its vacuum level, so a change of binding energy between faces includes that of their potentials, and spectra wouldn't show it as it stands. Members can differ in their site and coverage, and their own records have the known errors."], "members": [{"member": "Cl", "note": "1s of O in Cl3H2HfInO2, bonded to H, Hf and In; its sort is unchecked against measurements", "r²SCAN": 537.97, "HSE06": 537.98, "PBEsol": 537.92}, {"member": "NMe₂", "note": "1s of O in C6H20HfInN3O2, bonded to H, Hf and In; its sort is unchecked against measurements", "r²SCAN": 536.71, "HSE06": 536.69, "PBEsol": 536.68}], "agreement": {"margin": 0.1, "all methods": {"on_each_member's_sign": {"agree": 2, "disagree": 0}, "on_each_pair's_order": {"agree": 1, "disagree": 0}}, "HSE06 against r²SCAN": {"on_each_member's_sign": {"agree": 2, "disagree": 0}, "on_each_pair's_order": {"agree": 1, "disagree": 0}, "mean_difference": -0.005, "mean_absolute_difference_as_percent_of_the_mean_size": 0.0, "mean_absolute_difference_in_changes_between_members_as_percent_of_their_mean_size": 2.4}, "PBEsol against r²SCAN": {"on_each_member's_sign": {"agree": 2, "disagree": 0}, "on_each_pair's_order": {"agree": 1, "disagree": 0}, "mean_difference": -0.04, "mean_absolute_difference_as_percent_of_the_mean_size": 0.0, "mean_absolute_difference_in_changes_between_members_as_percent_of_their_mean_size": 1.6}}}, {"quantity": "shift from the substrate's own line, of a surface atom that the species has changed, in eV", "methods_and_checks": ["Plane-wave PAW DFT in VASP 6.6.1, as the difference of total energies with and without a core hole, corrected on a surface for the hole's periodic images. Each functional takes the same structure, which r²SCAN+rVV10 in our DFT code relaxed, mostly from a learned potential's proposal. Each element's binding energies are tied to one measured line, so the functionals' agreement on their size shows little, and it's their changes between members that test them. The runs have a frozen core, and on our test molecules r²SCAN's 2p shifts of Al, Si, P and S were on average 6 to 7% larger than all-electron PySCF's, by up to 0.6 eV, and some metals' were off by as large a share or more. A small shift whose initial- and final-state parts nearly cancel can be off by a larger one. A member with unlike atoms of an element gives the sort that its note names. Unless the quantity names an element, that atom can be of another element from one member to the next, as the one that binds comes first. Outside metals each face has its own zero, its vacuum level, so a change of binding energy between faces includes that of their potentials, and spectra wouldn't show it as it stands. Members can differ in their site and coverage, and their own records have the known errors."], "members": [{"member": "Cl", "note": "1s of surface O bonded to Si, and to In of the species; its sort is unchecked against measurements", "r²SCAN": -1.63, "HSE06": -1.63, "PBEsol": -1.55}, {"member": "NMe₂", "note": "1s of surface O bonded to Si, and to In of the species; its sort is unchecked against measurements", "r²SCAN": -1.89, "HSE06": -1.89, "PBEsol": -1.83}], "agreement": {"margin": 0.1, "all methods": {"on_each_member's_sign": {"agree": 2, "disagree": 0}, "on_each_pair's_order": {"agree": 1, "disagree": 0}}, "HSE06 against r²SCAN": {"on_each_member's_sign": {"agree": 2, "disagree": 0}, "on_each_pair's_order": {"agree": 1, "disagree": 0}, "mean_difference": 0.0, "mean_absolute_difference_as_percent_of_the_mean_size": 0.0, "mean_absolute_difference_in_changes_between_members_as_percent_of_their_mean_size": 0.0}, "PBEsol against r²SCAN": {"on_each_member's_sign": {"agree": 2, "disagree": 0}, "on_each_pair's_order": {"agree": 1, "disagree": 0}, "mean_difference": 0.07, "mean_absolute_difference_as_percent_of_the_mean_size": 4.0, "mean_absolute_difference_in_changes_between_members_as_percent_of_their_mean_size": 7.7}}}]}